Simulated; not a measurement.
{"formula": "CsNpO2(CO3)", "space_group": "P6_3/mmc", "property": "magnetic ground state among collinear orders", "method": {"name": "r²SCAN", "program": "dft", "known_error": "On compounds of Ce, Yb and the actinides in our tests, it told rightly whether a magnet has a net moment or is an antiferromagnet in 29 of 41, and gave moments to 30 of 43 that have no magnetic order."}, "notes": ["The moments are spins alone, and a site's is that within a sphere whose radius is about 0.4 of its atom's shortest bond.", "A label such as O1 counts that element's sites, in the structure's order.", "The values with spin–orbit coupling rest on a further run, with no atom moved and the spins started along c. All the others leave it out. A small change in an actinide's spin doesn't show that the coupling matters little.", "A partly filled 5f shell has several states in r²SCAN, and a calculation can end in one that is up to 0.1 eV per atom above the lowest, with another gap and another ranking of the magnetic orders.", "The moments on neptunium are the spins alone, without the orbital moment, which opposes the spin and is usually as large or larger. The real moments on neptunium, and their order, may be quite different, or they may vanish.", "r²SCAN puts the filled 5f levels of neptunium too high and the empty ones too low, so the real gap may be much wider than r²SCAN's, as it was by 1.5 to 2 eV in our tests of three dioxides.", "The nearest spins form triangles, whose three spins can't all be opposed. So a non-collinear order, which this search leaves out, may be lower."], "caution": "Some of these results are doubtful; see the notes after them.", "values": {"magnetic_order": "antiferromagnetic", "kind_of_order_is_decided_in_this_method": false, "net_moment_μB_per_formula_unit": 0.0, "site_moments_μB": {"Np": [1.55, -1.55], "O1": [0.08, -0.08]}, "with_spin_orbit": {"sizes_of_spin_moments_μB": {"Np": 1.49}}, "without_it_on_the_same_k_points": {"sizes_of_spin_moments_μB": {"Np": 1.55}}, "list_of_orders_from_another_structure_or_filling": [{"order": "the ground state's order (spins opposed in 2/3 of the Np–Np pairs at 5.12 Å and half at 6.77 Å)", "energy_meV_per_magnetic_atom": -391}, {"order": "spins opposed in 2/3 of the Np–Np pairs at 5.12 Å and 2/3 at 6.77 Å", "energy_meV_per_magnetic_atom": -391}, {"order": "spins opposed in 2/3 of the Np–Np pairs at 5.12 Å and 1/3 at 6.77 Å", "energy_meV_per_magnetic_atom": -391}, {"order": "spins opposed in none of the Np–Np pairs at 5.12 Å and all at 6.77 Å", "energy_meV_per_magnetic_atom": 0.0}, {"order": "parallel spins", "energy_meV_per_magnetic_atom": 0}]}, "structure": {"cell": {"a": 5.132, "c": 12.137}, "sites": [["Cs", "2a", 0, 0, 0], ["Np", "2c", "1/3", "2/3", 0.25], ["C", "2d", "1/3", "2/3", 0.75], ["O", "4f", "1/3", "2/3", 0.1], ["O", "6h", 0.8111, 0.6222, 0.25]], "relaxed_in": "r²SCAN", "starting_structure": "a guess, made by putting other elements into another crystal's structure, and relaxing or resizing it with learned potentials"}, "ground_state": {"method": "r²SCAN", "program": "dft", "energy_above_hull_meV_per_atom": 0}, "notes_on_the_results": {"notes": ["By their coarse meshes of k-points, the list's energies can be several meV off.", "The magnetic order is undecided, since the lowest states are too close to rank with confidence. One of them has a net moment of 2.0 μB per formula unit, and the values are for another. Spins are opposed in 2/3 of the Np–Np pairs at 5.13 Å and in half at 6.75 Å.", "This is the lowest state found from nine collinear starts. The list's distances and energies, per Np, are from rougher runs with fewer k-points, on the structure to which parallel spins first relaxed. With the two compared states relaxed and with the full k-points, this state lies 0.4 meV per Np below parallel spins. The gap depends on the order: in r²SCAN and on the same k-points, another state, with a net moment of 2.0 μB per formula unit, has a gap that is 0.12 eV narrower. The list leaves out further states, from 0.0 up. In the list, the states at 0.0 and 0 are metals.", "Parallel spins gain 416 meV per Np on leaving the crystal's symmetry, under which the electrons share a degenerate level's orbitals equally. That comes from filling some of those orbitals rather than others, together with the distortion, and mostly from the filling if the atoms hardly move. The comparison of the orders allows for it.", "Spin–orbit coupling, which the search of orders leaves out, splits an f shell's levels by itself, so the real crystal may gain nothing by distorting.", "In its magnetic order, a distortion strains the crystal by up to 0.4% and shifts atoms by up to 0.03 Å, which is averaged out in the structure that is given.", "The list is from before parallel spins gained 416 meV per Np, so its differences hold much of that gain, and aren't couplings of the spins."]}}